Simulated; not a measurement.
{"formula": "SeS", "space_group": "C2", "property": "effective masses", "method": {"name": "r²SCAN+rVV10 without spin–orbit coupling or phonons, as the bare bands' conductivity masses, averaged over each edge's carriers at 300 K", "program": "The DFT code and BoltzTraP2 26.3.1", "known_error": "In our tests against HSE06 with spin–orbit coupling, r²SCAN's mean masses were 8% off for the electrons of 12 semiconductors and 13% off for the holes of nine, which were mostly too light."}, "notes": ["A carrier's mass is the harmonic mean over directions.", "The distance to the next band is the least at one k-point, among the states within 0.1 eV of the edge.", "Coordinates of k are in the reciprocal axes of the conventional cell.", "The remaining notes are on the crystal's structure and ground state.", "The gap in r²SCAN+rVV10 is typically 20 to 30% too narrow, by our tests."], "values": {"electron_mass_mₑ": 0.86, "electron_masses_by_direction_mₑ": {"at 5° from c": 0.47, "along b": 1.1, "at 5° from the normal to the bc plane": 2.1}, "electron_density_of_states_mass_mₑ": 2.1, "effective_density_of_conduction_states_at_300_K_per_cm3": 7.6e+19, "conduction_bottom_at": "near k = (0.11, 0, 0)", "distance_to_the_next_conduction_band_eV": 0.12, "hole_mass_mₑ": 1.0, "hole_masses_by_direction_mₑ": {"at 8° from the normal to the bc plane": 0.5, "at 8° from c": 2.2, "along b": 2.3}, "hole_density_of_states_mass_mₑ": 2.0, "effective_density_of_valence_states_at_300_K_per_cm3": 7.4e+19, "valence_top_at": "near k = (0.45, 0, 0.01)", "distance_to_the_next_valence_band_eV": 0.68}, "structure": {"cell": {"a": 5.407, "b": 8.288, "c": 4.858, "beta": 94.71}, "sites": [["Se", "4c", 0.1917, 0, 0.4232], ["S", "4c", 0.171, 0.7974, 0.0883]], "relaxed_in": "r²SCAN+rVV10", "starting_structure": "a calculated one from the Alexandria database"}, "ground_state": {"method": "r²SCAN+rVV10", "program": "dft", "energy_above_hull_meV_per_atom": 46, "magnetic_order": "none"}, "run_times": {"this_property": ["r²SCAN+rVV10 single point with band energies, 6 runs (4 atoms, 96 k-points): from 5 s (bands at 2 k-points) to 21 s (bands at 282 k-points) on 4 vCPUs (AMD EPYC), summing to 78 s.", "BoltzTraP2, band interpolation and Boltzmann transport (4 atoms, 4 bands, 651 irreducible k-points): 12 s on 4 vCPUs (Intel Xeon).", "Together these used 6.0 vCPU-minutes."]}}